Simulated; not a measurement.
{"formula": "SrAlSb", "space_group": "Pnma", "property": "optical response and colour of a metal", "method": {"name": "r²SCAN+rVV10", "program": "dft", "known_error": "In our tests on 21 metals, its reflectance near 633 nm missed the measured one by 4 percentage points in the median, but by 19 to 28 in copper, TiN and AuAl₂, and in an earlier test by 38 in VN."}, "notes": ["The spectrum is that of independent particles, without local fields or spin–orbit coupling. The free electrons' damping isn't calculated, but taken as 0.1 eV. The transitions between bands are smeared by 0.1 eV, and their lifetimes, which would smooth peaks and dips, are left out.", "A reflectance is a flat surface's at normal incidence, and the colour is that of its mirror reflection in daylight. They and ε are means over polarisations. The film is free-standing and has that mean ε, and the sunlight is AM1.5G. The sphere is far smaller than the wavelength, and a value for a range is a mean over photon energy."], "caution": "Some of these results are doubtful; see the notes after them.", "structure": {"cell": {"a": 8.011, "b": 4.878, "c": 9.304}, "sites": [["Sr", "4c", 0.1217, 0.25, 0.172], ["Al", "4c", 0.4937, 0.25, 0.9341], ["Sb", "4c", 0.1646, 0.25, 0.8238]], "relaxed_in": "r²SCAN+rVV10", "starting_structure": "a guess, made by putting other elements into a known structure and scaling its cell"}, "values": {"unscreened_plasma_energy_of_free_electrons_eV": null, "polarisation_of_plasmon_and_onset": "none, as they are those of the mean ε", "lowest_plasmon_eV": null, "interband_onset_eV": null, "reflectance_percent": {"450 nm": 48, "550 nm": 45, "633 nm": 46, "650 nm": 46}, "permittivity_at_633_nm": {"ε1": 15, "ε2": 19}, "interband_ε2": {"0.5 eV": 9.4, "0.75 eV": 4.1, "1 eV": 3.3, "1.25 eV": 3.5, "1.5 eV": 5.6, "2 eV": 19, "3 eV": 15, "5 eV": 6.2}, "colour_CIELAB": {"L*": 74, "a*": 1, "b*": -2, "C*": 2}, "sunlight_absorbed_by_an_opaque_piece_percent": 58, "daylight_through_a_10_nm_film_percent": 24, "width_of_hyperbolic_range_eV": 0.06, "absorption_of_a_small_sphere_in_water_um2_per_um3": {"400 to 700 nm": 10, "700 to 1350 nm": 2.8}, "mean_interband_ε2_from_800_to_2500_nm": 4.4}, "ground_state": {"method": "r²SCAN+rVV10", "program": "dft", "energy_above_hull_meV_per_atom": 99, "magnetic_order": "none"}, "notes_on_the_results": {"notes": ["In this method it is a semimetal, whose few free carriers depend on how the Fermi level is smeared. Their plasma energy comes out about 0.9 eV (0.7 along a, 1.2 along b and 0.8 along c), which is too rough to count as a value, and the plasmon gets none either.", "Up to 8 eV, the mean ε₂ of the transitions between bands has a local peak of 19 at 2.0 eV. It is already over 1 at 0.3 eV, the lowest energy that is looked at, so no onset is given.", "At 633 nm, by axis, ε is 13 + 37i along a, 10 + 6.1i along b and 21 + 15i along c. Depending on the polarisation, it reflects 59% along a, 32% along b and 47% along c, a contrast of 28 points by the unrounded values.", "The absorption of a small sphere of it in water has no strong, clear peak between 0.5 and 5 eV, but rises to 83 μm² per μm³ by 5 eV. The sphere's plasmon needs ε₁ near −3.5 and a small ε₂.", "From 0.49 eV to 0.55 eV the crystal is hyperbolic: ε₁ is negative for one polarisation and positive for another, and in both larger in size than ε₂. The loss matters least at 0.52 eV, where ε is 14 + 3.3i along a, −21 + 20i along b and 9.2 + 3.2i along c. Its lower end is set by the negative ε₁, and just beyond it ε is −26 + 27i along b. Its upper end is set by the negative ε₁, and just beyond it ε is −16 + 16i along b.", "The remaining notes are on the crystal's structure and ground state.", "The ground state's bands, in r²SCAN+rVV10, touch or overlap only slightly, and that functional can close a real gap."]}, "run_times": {"this_property": ["r²SCAN+rVV10 single point with independent-particle optics (12 atoms, 168 k-points, 84-point k-mesh for the optics, 174 bands, k·p interpolation between the k-points): 31 s on 16 vCPUs (AMD EPYC)."]}}